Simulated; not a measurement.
{"formula": "Bi2NiCoO6", "space_group": "P2_1/c", "property": "magnetic ground state among collinear orders", "method": {"name": "r²SCAN", "program": "dft", "known_error": "On oxides and halides that come out as metals without a U in our tests, it told rightly whether a magnet has a net moment or is an antiferromagnet in 25 of 44, and gave moments to 32 of 38 that have no magnetic order. Its competing phases and elements may have used any of our builds. Put on one zero, their energies agreed within 0.13 meV per atom in nine of ten, but about one magnetic run in fifty ended in another state."}, "notes": ["The moments are spins alone, and a site's is that within a sphere whose radius is about 0.4 of its atom's shortest bond.", "A label such as O2 counts that element's sites, in the structure's order.", "The values with spin–orbit coupling rest on a further run, with no atom moved and the spins started along c. All the others leave it out.", "The polarisation is averaged over about 0.1 eV.", "Moments that are too large can reverse the polarisation's sign, as they do in iron.", "In our tests r²SCAN made most magnetic metals' net moments too large, a few by over half. A weak moment can be several times too large, and even a large one may not be real.", "Without a U, r²SCAN can turn an insulating oxide or halide with moments into a metal."], "caution": "Some of these results are doubtful; see the notes after them.", "structure": {"cell": {"a": 5.3, "b": 5.573, "c": 9.237, "beta": 124.83}, "sites": [["Bi", "4e", 0.236, 0.059, 0.7462], ["Ni", "2a", 0, 0, 0], ["Co", "2d", 0.5, 0, 0.5], ["O", "4e", 0.1631, 0.188, 0.4603], ["O", "4e", 0.2629, 0.7137, 0.4513], ["O", "4e", 0.3518, 0.0313, 0.2585]], "relaxed_in": "r²SCAN", "starting_structure": "a calculated one from the Alexandria database"}, "values": {"magnetic_order": "ferromagnetic", "kind_of_order_is_decided_in_this_method": true, "net_moment_μB_per_formula_unit": 1.25, "magnetisation_T": 0.13, "site_moments_μB": {"Ni": 1.52, "Co": -0.13, "O2": -0.03}, "spin_polarisation_at_fermi_level_percent": 25, "with_spin_orbit": {"sizes_of_spin_moments_μB": {"Ni": 1.52}, "net_spin_moment_μB_per_formula_unit": 1.29}, "without_it_on_the_same_k_points": {"sizes_of_spin_moments_μB": {"Ni": 1.52}, "net_spin_moment_μB_per_formula_unit": 1.26}, "list_of_orders": [{"order": "parallel spins", "energy_meV_per_magnetic_atom": 0}, {"order": "spins opposed in all of the Ni–Ni pairs at 5.30 Å, half at 5.40 Å and all at 5.57 Å", "energy_meV_per_magnetic_atom": 12.2}, {"order": "spins opposed in none of the Ni–Ni pairs at 5.30 Å, half at 5.40 Å and all at 5.57 Å", "energy_meV_per_magnetic_atom": 16.3}, {"order": "Co opposed to Ni (spins opposed in all of the Co–Ni pairs at 3.79 Å, all at 3.85 Å, none of the Ni–Ni pairs at 5.30 Å, none at 5.40 Å and none at 5.57 Å) (2.5 μB on Co)", "energy_meV_per_magnetic_atom": 751}]}, "ground_state": {"method": "r²SCAN", "program": "dft", "energy_above_hull_meV_per_atom": 50}, "notes_on_the_results": {"notes": ["By their coarse meshes of k-points, the list's energies can be several meV off.", "This is the lowest state found from 24 collinear starts. The list's distances and energies, per Ni, are from rougher runs with fewer k-points, on the structure relaxed from parallel spins. The list leaves out further states, from +16.9 up.", "It isn't a half-metal: the minority spin has a gap of 1.09 eV, but the Fermi level lies 0.15 eV below it."]}}